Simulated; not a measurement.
{"formula": "BaCa2Bi2", "space_group": "P-3m1", "property": "dielectric response", "method": {"name": "r²SCAN perturbation theory for the field, and r²SCAN+rVV10 finite displacements for the vibrations, at 0 K", "program": "dft", "known_error": "In our tests against measurements, in r²SCAN, electronic permittivities of main-group and closed-shell compounds were typically 4% too high (65 crystals), and static ones under 20 were 4% off (85, mostly measured at room temperature)."}, "notes": ["In our tests on crystals that have gaps under 1.5 eV and no Pb or Bi, the electronic permittivity was up to 40% off.", "The indices and the reflectance, at normal incidence, hold well below the gap and above the vibrations, and the polarisability is by Clausius and Mossotti's relation. A single permittivity is a mean over directions, and the single index and the reflectance follow from the mean electronic permittivity. The principal indices are listed lowest first, and the birefringence is their spread.", "Tensors have x along a and y in the plane of a and b, and a Born tensor is that of the atom at its site's listed position, with a row for each direction of the field.", "The listed frequencies are harmonic, at Γ and transverse, with each degenerate set given once. Stability away from Γ wasn't calculated.", "The values leave out spin–orbit coupling.", "The remaining notes are on the crystal's structure and ground state.", "Without spin–orbit coupling, the gap in r²SCAN+rVV10 of a compound of Pb, Bi or Po can be far wider than the real one, as it is in PbTe and Bi₂Te₃.", "With spin–orbit coupling a gap in r²SCAN+rVV10 is usually too narrow, so it needn't be nearer the real one than the gap without."], "values": {"static_permittivity": 13.2, "electronic_permittivity": 7.83, "ionic_permittivity": 5.36, "refractive_index": 2.8, "principal_refractive_indices": [2.774, 2.774, 2.846], "birefringence": 0.071, "reflectance_below_the_gap": 0.224, "electronic_polarisability_Å3_per_formula_unit": 33.3, "static_permittivity_tensor": [[12.8, 0, 0], [0, 12.8, 0], [0, 0, 14.0]], "electronic_permittivity_tensor": [[7.7, 0, 0], [0, 7.7, 0], [0, 0, 8.1]], "born_charges_e": [{"site": "Ba", "mean": 2.45, "tensor": [[2.5, 0, 0], [0, 2.5, 0], [0, 0, 2.33]]}, {"site": "Ca", "mean": 1.72, "tensor": [[1.68, 0, 0], [0, 1.68, 0], [0, 0, 1.78]]}, {"site": "Bi", "mean": -2.94, "tensor": [[-2.93, 0, 0], [0, -2.93, 0], [0, 0, -2.95]]}], "infrared_active_frequencies_cm-1": [72, 87, 159, 159], "permittivity_that_each_adds": [2.07, 1.52, 0.45, 1.31], "other_optical_frequencies_cm-1": [56, 76, 161, 176], "highest_polar_longitudinal_frequency_cm-1": 180}, "structure": {"cell": {"a": 5.243, "c": 8.428}, "sites": [["Ba", "1a", 0, 0, 0], ["Ca", "2d", "1/3", "2/3", 0.3631], ["Bi", "2d", "1/3", "2/3", 0.7525]], "relaxed_in": "r²SCAN+rVV10", "starting_structure": "a calculated one from the Open Quantum Materials Database"}, "ground_state": {"method": "r²SCAN+rVV10", "program": "dft", "energy_above_hull_meV_per_atom": 0, "magnetic_order": "none"}, "notes_on_the_results": {"notes": ["Of the 5.36 that the ions add to the mean permittivity, 2.07 comes from the vibration at 72 cm⁻¹ (kinetic energy 78% Ba and 19% Bi), 1.52 from that at 87 cm⁻¹ (69% Ba and 29% Bi) and 1.31 from that at 159 cm⁻¹ (85% Ca and 15% Bi). The polar vibrations' mean frequency, weighted by what each adds and taken over inverse squares, is 89 cm⁻¹.", "The lowest optical vibration's kinetic energy is 92% Bi, and the highest one's 92% Ca.", "The structure's symmetry forbids piezoelectricity."]}, "run_times": {"this_property": ["r²SCAN+rVV10 finite-difference Γ-point phonons with their ground state (5 atoms, 100 k-points): 18 s on 16 vCPUs (AMD EPYC).", "r²SCAN DFPT permittivity and Born charges with their ground state (5 atoms, 100 k-points, 245-point k-mesh for the density and further k-points of its own for the field's response): 84 s on 4 vCPUs (AMD EPYC).", "Together these used 10 vCPU-minutes."]}}